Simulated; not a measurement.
{"material": "amorphous SiO₂/largely crystalline HfO₂ with an oxide layer of 75% Lu and 25% Pm", "family": "dipole layers between amorphous silica and largely crystalline hafnia", "design": {"dopant": "Pm", "codopant": "Lu", "share": 75}, "added_cations_1e14_per_cm2": {"Lu": 5.44, "Pm": 1.81}, "method": "Learned potentials made this structure. NEP89 quenched the two films, and PET-MAD relaxed them, and then, with every mass set to 25 u, melted the middle of the stack at 5000 K, held it at 3200 K for 4.5 ps, cooled it to 1400 K in 9 ps and then to 100 K, and relaxed it. r²SCAN in our DFT code at 500 eV (PAW, Γ point, dipole correction) then relaxed it for up to 12 steps, towards 0.12 eV/Å. Atoms tagged 0 stayed where the potentials put them, and those tagged 2 moved as one body. The undoped stacks' and crystalline oxides' values were calculated beforehand in our DFT code, with the same PAW files. A threshold shift is the vacuum step of a blank, which is the same stack with a layer of HfO₂, less this stack's. The learned potential is poor for open 4f shells, so it melted La in place of Pm, and only the DFT relaxation tells the two apart. There Pm is trivalent, with its 4f electrons held in the core, so their levels are left out of the gap.", "check_against_measurements": "This method missed its check: for six elements, differences between mean shifts were 0.32 V off, where 0.25 was allowed and predicting no change gives 0.44. That supports a large change's direction, and not its size. The other quantities are unchecked. No measured shift was compared for Lu. No measured shift was compared for Pm.", "limits": "There is no silicon channel, gate metal or fixed charge, and the layer was put at the interface by hand. The potentials have no explicit long-range electrostatics. PET-MAD's energies favour large dipoles more than r²SCAN's do, so it probably exaggerates differences between layers. The slab's free faces can set its gap. The melt's height is fixed by an assumed volume for each oxide, which the added thickness mostly repeats.", "note": "This is one small glass. Its step scatters from glass to glass by 0.6 to 1.2 V, depending on the layer, so only the mean of many is a prediction. A state's shares are as our DFT code divides it among the atoms, and another division would give other shares.", "caution": "Some of these results are doubtful; see the notes after them.", "zero_of_the_shifts": "The blank only adds HfO₂ to HfO₂, which should shift nothing, yet its vacuum step lies 0.26 ± 0.05 V from that of the stack with no layer, for an unknown cause. So the zero of these shifts is unsure by about that much, and those from the blank were mostly more negative than the measured ones.", "threshold_shift_of_all_cells_V": {"mean": -0.288, "standard_error": 0.068, "cells": 128, "mean_from_the_stack_with_no_layer": -0.024}, "r2SCAN": {"vacuum_step_hafnia_less_silica_eV": -1.567, "slab_gap_eV": 3.683, "highest_filled_state_shares": {"Si": 0.01, "O": 0.9, "Hf": 0.01, "Lu": 0.07, "Pm": 0.0}, "lowest_empty_state_shares": {"Si": 0.0, "O": 0.39, "Hf": 0.6, "Lu": 0.0, "Pm": 0.0}, "threshold_shift_V": -0.299, "largest_force_left_eV_per_angstrom": 0.097, "dopants": {"Lu": {"effective_coordination_number": 5.09, "oxygen_bond_angstrom": 2.2, "share_of_its_oxygens_on_Si": 0.48, "share_of_its_oxygens_on_Hf": 0.68}, "Pm": {"effective_coordination_number": 5.16, "oxygen_bond_angstrom": 2.341, "share_of_its_oxygens_on_Si": 0.58, "share_of_its_oxygens_on_Hf": 0.67}}, "Si_O_Si_bridges": 39, "oxygens_on_one_Si": 18, "O_O_bonds": 0}, "structure_from_the_learned_potentials": {"cell_angstrom": [10.5, 10.5, 29.0], "elements": "Si O O O O Si O Si O O O O O O O O Si O O O O Si Si O Si Si Si Si O O O O O O O O O Si O O O Si Si O O O Si O Si Si Si Si O O Si O O O O O O O Si Si O O Si Si O Si O O O O O O O Hf O O O O O O Hf Hf Hf Hf Hf Hf Hf O O Hf Hf Hf Hf Hf Hf Hf Hf Hf Hf O O O O O Hf O O O Hf O O Hf O O O O O O O O O O O O O Hf O O Hf O O O O O Hf O O O O O O O Lu O Pm Lu O O Lu O Pm O O O O Lu O Lu Lu O", "tags": "00000110011001011111111110001000100000011011111001110100100101001111111022111212111212111222212111111221221221112122111222122212221122221112211211111111111111111111", "positions_angstrom": [[9.438, 1.567, 7.249], [3.667, 6.087, 7.408], [10.252, 8.343, 5.628], [7.912, 2.169, 7.402], [0.241, 3.894, 8.53], [0.017, 7.62, 12.298], [4.318, 2.049, 14.016], [0.986, 3.529, 7.157], [6.335, 0.138, 7.163], [6.068, 4.149, 10.777], [2.71, 2.998, 12.158], [3.45, 8.221, 8.932], [4.907, 9.695, 5.271], [10.369, 1.114, 11.09], [9.073, 8.654, 8.128], [8.493, 0.027, 12.474], [0.044, 4.789, 16.783], [1.116, 4.816, 10.591], [10.026, 8.01, 10.755], [1.906, 2.309, 9.9], [1.404, 8.436, 12.54], [4.892, 5.287, 10.573], [3.022, 4.269, 16.299], [1.575, 5.07, 16.308], [10.169, 4.894, 9.682], [6.342, 1.71, 7.518], [2.511, 9.424, 8.341], [1.383, 8.343, 5.832], [9.226, 8.097, 13.292], [2.467, 2.821, 7.279], [5.47, 8.047, 7.212], [5.261, 2.635, 6.702], [7.662, 1.998, 10.968], [9.355, 0.16, 6.468], [1.267, 4.969, 6.482], [10.402, 2.577, 6.393], [9.43, 6.233, 8.868], [3.481, 10.419, 5.683], [10.253, 1.352, 8.643], [1.75, 10.252, 9.515], [5.239, 6.362, 9.38], [2.72, 5.62, 6.162], [3.889, 1.606, 15.521], [9.069, 4.373, 10.701], [5.914, 1.992, 9.064], [3.144, 0.203, 12.57], [8.934, 1.418, 11.796], [7.583, 8.795, 5.883], [6.082, 9.27, 6.348], [2.277, 3.676, 10.714], [3.721, 1.732, 12.51], [9.006, 7.679, 9.452], [2.229, 6.995, 5.398], [5.01, 1.839, 11.504], [9.071, 9.065, 6.539], [2.196, 9.582, 5.113], [6.914, 4.987, 14.302], [1.453, 8.596, 7.438], [3.56, 4.339, 5.495], [5.45, 9.346, 11.993], [3.37, 10.364, 7.324], [7.565, 7.837, 10.103], [4.518, 7.212, 8.221], [3.714, 2.834, 6.182], [5.594, 9.049, 16.303], [9.198, 2.33, 13.133], [8.303, 8.111, 14.694], [6.16, 2.506, 10.577], [2.779, 2.636, 16.189], [0.834, 1.119, 9.798], [3.599, 4.41, 10.119], [3.457, 1.497, 5.252], [0.248, 9.856, 21.86], [3.752, 2.082, 22.069], [0.095, 3.672, 17.99], [3.72, 7.996, 18.203], [5.589, 8.536, 20.25], [7.251, 0.61, 23.449], [7.426, 1.099, 18.741], [7.247, 9.855, 21.862], [1.879, 5.985, 19.446], [8.969, 8.92, 20.203], [2.083, 3.517, 20.22], [5.499, 7.016, 23.88], [7.462, 5.245, 16.199], [3.75, 0.608, 23.448], [1.906, 9.491, 14.329], [7.0, 10.016, 19.832], [0.261, 4.789, 19.787], [1.999, 8.447, 22.345], [9.0, 3.2, 22.365], [8.998, 4.574, 23.834], [2.001, 1.76, 23.884], [8.982, 0.757, 14.578], [5.5, 8.446, 22.345], [8.992, 7.565, 18.62], [3.712, 9.326, 19.736], [8.936, 2.317, 18.288], [5.684, 7.608, 17.7], [7.12, 4.858, 19.637], [3.653, 5.088, 19.807], [7.249, 5.866, 23.459], [3.749, 5.867, 23.459], [8.756, 1.563, 16.412], [8.999, 7.015, 23.88], [5.498, 9.821, 23.812], [0.379, 0.194, 14.416], [1.997, 4.574, 23.834], [5.5, 3.198, 22.366], [9.43, 4.446, 15.703], [3.807, 4.826, 15.065], [5.673, 6.279, 16.261], [0.249, 5.866, 23.458], [5.055, 1.596, 16.65], [3.747, 4.606, 21.88], [0.25, 0.61, 23.448], [8.935, 3.484, 20.15], [7.355, 8.892, 18.192], [8.508, 6.903, 15.715], [0.248, 4.608, 21.878], [5.499, 4.574, 23.833], [7.25, 4.608, 21.879], [1.542, 8.176, 15.655], [0.25, 2.084, 22.069], [9.002, 9.819, 23.813], [1.998, 7.016, 23.878], [1.952, 8.538, 20.327], [3.75, 7.33, 22.063], [0.248, 7.329, 22.061], [9.0, 8.445, 22.345], [7.476, 3.878, 17.869], [9.085, 6.065, 19.993], [2.001, 3.198, 22.365], [9.0, 1.758, 23.887], [7.249, 7.329, 22.062], [7.251, 2.084, 22.07], [10.162, 1.104, 19.204], [3.612, 4.413, 17.839], [0.508, 9.97, 19.722], [5.502, 1.759, 23.887], [2.001, 9.821, 23.813], [5.368, 6.03, 19.452], [0.176, 8.678, 18.224], [3.745, 9.855, 21.86], [6.828, 8.034, 13.933], [7.419, 6.359, 18.101], [5.037, 6.202, 14.132], [8.602, 9.445, 15.524], [8.886, 4.654, 12.943], [7.418, 8.814, 11.9], [2.371, 0.256, 19.144], [5.392, 3.543, 20.15], [6.838, 0.258, 16.705], [3.351, 0.09, 15.338], [3.82, 2.054, 18.748], [4.605, 6.234, 11.876], [10.305, 6.13, 17.705], [6.868, 0.585, 14.613], [0.07, 6.082, 12.666], [3.631, 8.406, 11.783], [3.814, 8.113, 13.836], [5.253, 9.723, 14.188], [1.72, 7.37, 17.495], [5.11, 0.292, 19.36]]}, "structure_after_r2SCAN": {"cell_angstrom": [10.5, 10.5, 29.0], "elements": "Si O O O O Si O Si O O O O O O O O Si O O O O Si Si O Si Si Si Si O O O O O O O O O Si O O O Si Si O O O Si O Si Si Si Si O O Si O O O O O O O Si Si O O Si Si O Si O O O O O O O Hf O O O O O O Hf Hf Hf Hf Hf Hf Hf O O Hf Hf Hf Hf Hf Hf Hf Hf Hf Hf O O O O O Hf O O O Hf O O Hf O O O O O O O O O O O O O Hf O O Hf O O O O O Hf O O O O O O O Lu O Pm Lu O O Lu O Pm O O O O Lu O Lu Lu O", "tags": "00000110011001011111111110001000100000011011111001110100100101001111111022111212111212111222212111111221221221112122111222122212221122221112211211111111111111111111", "positions_angstrom": [[9.438, 1.567, 7.249], [3.667, 6.087, 7.408], [10.252, 8.343, 5.628], [7.912, 2.169, 7.402], [0.241, 3.894, 8.53], [0.014, 7.772, 12.224], [4.285, 2.24, 13.969], [0.986, 3.529, 7.157], [6.335, 0.138, 7.163], [6.104, 4.222, 10.708], [2.689, 3.124, 12.105], [3.45, 8.221, 8.932], [4.907, 9.695, 5.271], [10.428, 1.256, 11.084], [9.073, 8.654, 8.128], [8.493, 0.209, 12.386], [0.032, 5.092, 16.579], [1.164, 4.913, 10.51], [10.039, 8.11, 10.671], [1.954, 2.358, 9.848], [1.371, 8.654, 12.413], [4.914, 5.332, 10.512], [2.982, 4.512, 16.122], [1.566, 5.366, 16.119], [10.186, 4.922, 9.67], [6.342, 1.71, 7.518], [2.511, 9.424, 8.341], [1.383, 8.343, 5.832], [9.213, 8.256, 13.193], [2.467, 2.821, 7.279], [5.47, 8.047, 7.212], [5.261, 2.635, 6.702], [7.692, 2.078, 10.808], [9.355, 0.16, 6.468], [1.267, 4.969, 6.482], [10.402, 2.577, 6.393], [9.43, 6.233, 8.868], [3.481, 10.419, 5.683], [10.253, 1.352, 8.643], [1.776, 10.285, 9.511], [5.306, 6.377, 9.323], [2.72, 5.62, 6.162], [3.765, 1.825, 15.448], [9.135, 4.409, 10.74], [5.871, 1.996, 9.047], [3.163, 0.365, 12.546], [8.956, 1.59, 11.693], [7.583, 8.795, 5.883], [6.082, 9.27, 6.348], [2.296, 3.752, 10.636], [3.727, 1.9, 12.466], [9.004, 7.682, 9.436], [2.229, 6.995, 5.398], [5.04, 1.971, 11.502], [9.071, 9.065, 6.539], [2.196, 9.582, 5.113], [6.982, 5.287, 14.125], [1.453, 8.596, 7.438], [3.56, 4.339, 5.495], [5.398, 9.466, 11.81], [3.37, 10.364, 7.324], [7.568, 7.808, 10.11], [4.518, 7.212, 8.221], [3.714, 2.834, 6.182], [5.525, 9.353, 16.123], [9.149, 2.55, 13.009], [8.28, 8.364, 14.576], [6.175, 2.584, 10.521], [2.648, 2.888, 16.047], [0.871, 1.173, 9.778], [3.634, 4.449, 10.039], [3.457, 1.497, 5.252], [0.175, 10.215, 21.632], [3.679, 2.441, 21.84], [0.046, 3.976, 17.781], [3.661, 8.325, 17.988], [5.513, 8.877, 20.018], [7.178, 0.969, 23.221], [7.369, 1.436, 18.567], [7.174, 10.215, 21.634], [1.83, 6.314, 19.228], [8.906, 9.245, 19.973], [2.031, 3.84, 19.997], [5.426, 7.376, 23.652], [7.429, 5.541, 16.046], [3.677, 0.968, 23.22], [1.833, 9.77, 14.162], [6.942, 10.339, 19.616], [0.202, 5.132, 19.556], [1.926, 8.806, 22.117], [8.926, 3.56, 22.136], [8.924, 4.934, 23.606], [1.927, 2.119, 23.656], [8.927, 1.012, 14.459], [5.426, 8.806, 22.116], [8.93, 7.896, 18.368], [3.646, 9.692, 19.494], [8.875, 2.636, 18.103], [5.622, 7.922, 17.501], [7.067, 5.195, 19.438], [3.596, 5.408, 19.586], [7.175, 6.226, 23.231], [3.675, 6.226, 23.23], [8.682, 1.887, 16.239], [8.925, 7.375, 23.652], [5.424, 10.18, 23.583], [0.334, 0.474, 14.288], [1.924, 4.934, 23.605], [5.427, 3.558, 22.137], [9.422, 4.768, 15.483], [3.817, 5.009, 14.895], [5.636, 6.55, 16.092], [0.176, 6.225, 23.23], [4.911, 1.865, 16.594], [3.674, 4.966, 21.651], [0.177, 0.969, 23.22], [8.87, 3.832, 19.941], [7.288, 9.215, 17.975], [8.461, 7.236, 15.699], [0.175, 4.967, 21.65], [5.426, 4.934, 23.605], [7.176, 4.968, 21.65], [1.421, 8.406, 15.426], [0.176, 2.444, 21.841], [8.929, 10.178, 23.584], [1.925, 7.375, 23.65], [1.894, 8.891, 20.096], [3.676, 7.689, 21.835], [0.175, 7.689, 21.833], [8.926, 8.805, 22.117], [7.429, 4.199, 17.682], [9.041, 6.416, 19.772], [1.928, 3.558, 22.136], [8.927, 2.118, 23.658], [7.176, 7.689, 21.834], [7.178, 2.444, 21.842], [10.096, 1.442, 19.034], [3.586, 4.662, 17.649], [0.446, 10.301, 19.488], [5.429, 2.118, 23.659], [1.927, 10.181, 23.585], [5.304, 6.352, 19.274], [0.116, 9.008, 17.992], [3.671, 10.214, 21.632], [6.809, 8.283, 13.817], [7.339, 6.671, 17.946], [5.036, 6.424, 13.978], [8.563, 9.72, 15.368], [8.96, 4.825, 12.931], [7.388, 8.997, 11.78], [2.306, 0.63, 18.933], [5.292, 3.852, 19.935], [6.728, 0.588, 16.552], [3.24, 0.312, 15.268], [3.765, 2.396, 18.624], [4.581, 6.313, 11.772], [10.27, 6.418, 17.512], [6.798, 0.854, 14.469], [0.118, 6.244, 12.61], [3.592, 8.49, 11.661], [3.819, 8.273, 13.708], [5.181, 9.975, 14.017], [1.666, 7.698, 17.297], [5.055, 0.657, 19.198]]}, "notes_on_the_results": {"known_limit": "Where our DFT code holds a lanthanide's 4f shell in the core, it uses pslibrary's PAW files with an added f projector. That projector was set by agreement with VASP, so a repeat in VASP isn't wholly independent. "}, "run_times": ["melt and quench of 2 cells with the learned potential PET-MAD, 64 runs (164 atoms): 2,552 to 5,030 s each on 4 vCPUs (AMD EPYC, Intel Xeon).", "r²SCAN relaxation in our DFT code, 128 runs (164 atoms): 147 to 1,136 s each on 16 vCPUs (AMD EPYC, Intel Xeon).", "HSE06 single point in our DFT code, 4 runs (164 atoms): 464 to 1,301 s each on 16 vCPUs (AMD EPYC, Intel Xeon)."]}